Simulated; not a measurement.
{"material": "amorphous Al₂O₃", "defect": "Li in place of Al", "method": "These results are calculated by density functional theory, in the hybrid HSE06 unless a key names another functional. The film is modelled by 6 periodic cells, with no surface, which were chosen from 8 for a low energy and a wide gap. First the learned potential PET-MAD-S 1.6 quenched them from the melt at about 60 K/ps, with springs to keep hot anions from pairing. r²SCAN then aged each by keeping whichever of over 100 local disturbances lowered it, and r²SCAN+rVV10 relaxed it to zero stress. Plain r²SCAN then relaxed its atoms once more. Each site is a random Al atom of a cell. The film only relaxes about the defect, and isn't melted or annealed with it, so an impurity that was there during growth may be bonded otherwise. Our plane-wave PAW DFT code relaxed each charge at fixed volume and spin, first in r²SCAN (500 eV) from distorted starts and from the neighbouring charges' structures, and then in HSE06 (450 eV) from the best of those, at the k-point (¼, ¼, ¼), with Γ too for the band edges. Spin–orbit coupling and zero-point motion are left out. Charged cells have Kumagai and Oba's correction, and vertical levels that of Gake et al., both in our own code, with the film's dielectric constants from perturbation theory in r²SCAN, at Γ in one to three of its cells.", "known_error": "In our tests, mostly on vacancies, H and main-group guests in oxides and nitrides, a site's thermodynamic level in HSE06 moved by 0.05 eV in VASP at the same structures (root mean square), by 0.2 in a cell four times as large, and by 0.2 with 60% more starts, which moved a mean of six sites by 0.1. Most hardly moved, and a few by 1 eV or more. Those starts moved HSE06's vertical levels by 0.4 eV, and formation energies in both HSE06 and r²SCAN by 0.2, apart from two sites in Si₃N₄. Where we compared them, HSE06's gaps of such cells lay from about 1.5 eV under measured ones (SiO₂ and AlN) to about 1 over (Nb₂O₅), so whether a level near an edge is in a real film's gap isn't settled.", "check_against_measurements": "In HSE06, eleven vertical levels in amorphous oxides were 0.9 eV from measured absorption, photoemission and detrapping energies (root mean square), which misses our bar of 0.6, though an absorption also has the attraction that these leave out. The error in a change was 1.2 eV, against 2.1 for predicting none. HSE06's thermodynamic levels in two silicate glasses failed against redox potentials in melts: under 80% of pairs were in order, and changes were worse than predicting none. A melt compensates each charge and these cells don't, and the errors follow the defect's charge, by about 1 eV for each unit.", "definitions": "A level is the Fermi level at which two relaxed charges are equal in energy, whatever barrier lies between them. A vertical level keeps the atoms of its first charge, and has no attraction between electron and hole. Each method's edges are its own highest filled and lowest empty levels of the same cell with nothing added. They can be tail states, and they and the film's own traps can lie on the miscoordinated atoms that a fast quench leaves. U is the level at which a charge gains an electron less that at which it loses one. It is given only at sites where every carrier is on or beside the defect, and the spin on the Li changes in both steps with no bond between anions made or broken, so its mean needn't be the difference of the mean levels. A carrier counts as spread if under about half of it lies in a sphere of 15 atoms' volume. So small a cell can't hold a shallow, hydrogen-like state. A state with no unpaired electron is spin-restricted. Each method has its own state of each charge, which is the lowest that it found, except that one with a spread carrier has to be 0.7 eV lower to count, and one with a carrier trapped elsewhere 0.5 eV. Charges that weren't tried can be lower, as the film itself can trap further carriers. A bond is any contact within 0.45 Å of the covalent radii's sum that no third atom bridges at over 80°. Formation energies have the Fermi level at the method's own valence edge, and exchange atoms with bcc Li and fcc Al. They leave out what the glass itself gained, where undoing the defect shows a gain. If the Li held all the change, its formal valence would be the charge plus 3.", "charges_tried": ["0", "−1", "−2"], "sites": 6, "levels": [{"charges": "0/−1", "above_valence_edge_in_hse06_ev": {"mean": 1.64, "standard_deviation": 0.54, "sites": 6}, "below_conduction_edge_in_hse06_ev": {"mean": 3.82, "standard_deviation": 0.49, "sites": 6}, "above_valence_edge_by_site_in_hse06_ev": [2.29, 1.65, 2.01, 0.76, 1.32, 1.82], "above_valence_edge_in_r2scan_ev": {"mean": 0.64, "standard_deviation": 0.41, "sites": 6}, "notes_on_hse06": ["At all 6 sites the spin changes on the atoms beside the Li, and hardly on the Li itself."]}, {"charges": "−1/−2", "above_valence_edge_in_hse06_ev": {"mean": 1.65, "standard_deviation": 0.45, "sites": 6}, "below_conduction_edge_in_hse06_ev": {"mean": 3.81, "standard_deviation": 0.38, "sites": 6}, "above_valence_edge_by_site_in_hse06_ev": [2.43, 1.63, 1.73, 1.11, 1.29, 1.72], "above_valence_edge_in_r2scan_ev": {"mean": 0.85, "standard_deviation": 0.5, "sites": 6}, "notes_on_hse06": ["At all 6 sites the spin changes on the atoms beside the Li, and hardly on the Li itself."]}, {"charges": "0/−2", "above_valence_edge_in_hse06_ev": {"mean": 1.65, "standard_deviation": 0.49, "sites": 6}, "below_conduction_edge_in_hse06_ev": {"mean": 3.82, "standard_deviation": 0.42, "sites": 6}, "above_valence_edge_by_site_in_hse06_ev": [2.36, 1.64, 1.87, 0.94, 1.31, 1.77], "above_valence_edge_in_r2scan_ev": {"mean": 0.74, "standard_deviation": 0.45, "sites": 6}}], "vertical_levels": [{"from_charge": "0", "to_charge": "−1", "above_valence_edge_in_hse06_ev": {"mean": 2.65, "sites": 1}, "below_conduction_edge_in_hse06_ev": {"mean": 2.79, "sites": 1}, "above_valence_edge_by_site_in_hse06_ev": [null, null, null, 2.65, null, null], "notes_on_hse06": ["At 5 of the 6 sites there is no value, as a carrier lay away from the defect, the orbital nearest the gap wasn't the defect's, the changed state wasn't found on it, or a calculation failed. The mean leaves such sites out."]}, {"from_charge": "−1", "to_charge": "−2", "above_valence_edge_in_hse06_ev": {"mean": 3.68, "standard_deviation": 0.48, "sites": 6}, "below_conduction_edge_in_hse06_ev": {"mean": 1.78, "standard_deviation": 0.45, "sites": 6}, "above_valence_edge_by_site_in_hse06_ev": [4.16, 3.56, 4.09, 2.86, 3.56, 3.87]}, {"from_charge": "−2", "to_charge": "−1", "above_valence_edge_in_hse06_ev": {"mean": 0.59, "standard_deviation": 0.41, "sites": 3}, "below_conduction_edge_in_hse06_ev": {"mean": 4.9, "standard_deviation": 0.22, "sites": 3}, "above_valence_edge_by_site_in_hse06_ev": [1.01, null, 0.54, null, null, 0.2], "notes_on_hse06": ["At 3 of the 6 sites there is no value, as a carrier lay away from the defect, the orbital nearest the gap wasn't the defect's, the changed state wasn't found on it, or a calculation failed. The mean leaves such sites out."]}], "states_in_hse06": [{"charge": "0", "sites_by_where_its_carriers_lie": {"on or beside the defect": 6}, "sites_where_it_is_the_lowest_of_the_charges_tried_somewhere_in_the_gap": 6, "sites_by_unpaired_electrons": {"0": 5, "2": 1}, "sites_by_element_with_most_spin": {"O": 1}, "sites_with_a_new_bond_between_anions": {"O–O": 5}, "spin_on_the_added_Li_where_the_state_has_unpaired_electrons": {"mean": 0.0, "sites": 1}, "bonds_of_the_added_Li": {"O": {"mean_number": 4.3, "mean_length_angstrom": 1.93}}, "formation_energy_in_r2scan_ev": {"mean": 6.51, "standard_deviation": 0.35, "sites": 6}}, {"charge": "−1", "sites_by_where_its_carriers_lie": {"on or beside the defect": 6}, "sites_where_it_is_the_lowest_of_the_charges_tried_somewhere_in_the_gap": 2, "sites_by_unpaired_electrons": {"1": 6}, "sites_by_element_with_most_spin": {"O": 6}, "spin_on_the_added_Li_where_the_state_has_unpaired_electrons": {"mean": 0.0, "standard_deviation": 0.0, "sites": 6}, "bonds_of_the_added_Li": {"O": {"mean_number": 4.3, "mean_length_angstrom": 1.93}}, "formation_energy_in_r2scan_ev": {"mean": 7.15, "standard_deviation": 0.37, "sites": 6}}, {"charge": "−2", "sites_where_it_is_the_lowest_of_the_charges_tried_somewhere_in_the_gap": 6, "sites_by_unpaired_electrons": {"0": 6}, "bonds_of_the_added_Li": {"O": {"mean_number": 4.2, "mean_length_angstrom": 1.95}}, "formation_energy_in_r2scan_ev": {"mean": 8.0, "standard_deviation": 0.75, "sites": 6}}], "film": {"cells": 6, "atoms_in_a_cell": {"Al": 44, "O": 66}, "atoms_of_all_its_cells_by_number_of_bonds_in_r2scan": {"Al": {"4": 123, "5": 122, "6": 19}, "O": {"2": 13, "3": 342, "4": 41}}, "density_in_r2scan_rvv10_g_per_cm3": 3.18, "static_dielectric_constant_in_r2scan": 7.95, "electronic_dielectric_constant_in_r2scan": 2.79, "gap_in_hse06_ev": 5.46, "gap_in_r2scan_ev": 4.36, "cells_found_to_trap_one_hole_stably_with_nothing_added_in_hse06": "6 of 6", "level_of_that_hole_above_valence_edge_in_hse06_ev": {"mean": 0.62, "standard_deviation": 0.25, "sites": 6}, "cells_found_to_trap_one_electron_stably_with_nothing_added_in_hse06": "0 of 6"}, "run_times": ["a batch of r²SCAN relaxations in our DFT code, 87 runs (110 atoms): 11 to 587 s each on 16 vCPUs (AMD EPYC, Intel Xeon).", "a batch of r²SCAN single points in our DFT code, 6 runs (110 atoms): 9 to 12 s each on 16 vCPUs (AMD EPYC).", "a batch of HSE06 relaxations in our DFT code, 42 runs (110 atoms): 52 to 1,485 s each on 16 vCPUs (AMD EPYC, Intel Xeon).", "a batch of HSE06 single points in our DFT code, 12 runs (110 atoms): 19 to 398 s each on 16 vCPUs (AMD EPYC)."]}